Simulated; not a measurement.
{"formula": "C15H11ClO2", "space_group": "P2_1", "property": "spin–orbit splittings at the band edges", "method": {"name": "r²SCAN with spin–orbit coupling", "program": "dft", "known_error": "In our tests on 11 semiconductors with no atom heavier than tellurium, r²SCAN's split-off energies were typically 5% under the measured ones (in Carrier and Wei, arXiv:cond-mat/0403409), while its gaps are usually too narrow, and its spin splittings have had only one test against measurement (Sakano et al., arXiv:1205.3005)."}, "notes": ["The bands, and so the gap, were made self-consistent with spin–orbit coupling, with no atom moved.", "Coordinates of k are in the reciprocal axes of the conventional cell.", "The remaining notes are on the crystal's structure and ground state.", "In a crystal of molecules, the gap in r²SCAN+rVV10 was typically 35 to 45% narrower than by G₀W₀ in our tests."], "structure": {"cell": {"a": 5.333, "b": 7.712, "c": 13.953, "beta": 90.93}, "sites": [["C", "2a", 0.022, 0, 0.4296], ["C", "2a", 0.0087, 0.6942, 0.8183], ["C", "2a", 0.0418, 0.0504, 0.252], ["C", "2a", 0.0453, 0.3797, 0.7948], ["C", "2a", 0.0887, 0.4695, 0.1072], ["C", "2a", 0.0823, 0.5776, 0.6521], ["C", "2a", 0.089, 0.5161, 0.4816], ["C", "2a", 0.1243, 0.9557, 0.9513], ["C", "2a", 0.1433, 0.34, 0.1736], ["C", "2a", 0.2172, 0.6824, 0.8793], ["C", "2a", 0.2786, 0.8112, 0.945], ["C", "2a", 0.3019, 0.6735, 0.6429], ["C", "2a", 0.3104, 0.61, 0.475], ["C", "2a", 0.3078, 0.3893, 0.8338], ["C", "2a", 0.4179, 0.6896, 0.5548], ["H", "2a", 0.0037, 0.4577, 0.4184], ["H", "2a", 0.0773, 0.8516, 0.1449], ["H", "2a", 0.0329, 0.27, 0.7458], ["H", "2a", 0.1716, 0.0572, 1.0023], ["H", "2a", 0.1952, 0.9277, 0.4238], ["H", "2a", 0.2131, 0.5799, 0.1019], ["H", "2a", 0.244, 0.0395, 0.2649], ["H", "2a", 0.3077, 0.3524, 0.2198], ["H", "2a", 0.3817, 0.7402, 0.7046], ["H", "2a", 0.4436, 0.7967, 0.9905], ["H", "2a", 0.4117, 0.2643, 0.4523], ["O", "2a", 0.3809, 0.5419, 0.8754], ["O", "2a", 0.4587, 0.2729, 0.8334], ["Cl", "2a", 0.4495, 0.6355, 0.364]], "relaxed_in": "r²SCAN+rVV10", "starting_structure": "a measured one from the Crystallography Open Database"}, "values": {"r²SCAN_gap_without_the_coupling_eV": 4.11, "r²SCAN_gap_with_the_coupling_eV": 4.11, "valence_top_at": "near k = (0.5, 0.33, 0)", "conduction_bottom_at": "zone-boundary point k = (0.5, 0, −0.5)", "valence_spin_splitting_meV": 0, "conduction_spin_splitting_meV": 0, "conduction_spin_splitting_coefficient_α_eV_Å": "under 0.05"}, "ground_state": {"method": "r²SCAN+rVV10", "program": "dft", "energy_above_hull_meV_per_atom": 203, "magnetic_order": "none"}, "notes_on_the_results": {"notes": ["Without the coupling, neither edge is a threefold level that lies clear of the other bands, so no split-off energy is given.", "Spins at the valence edge: the band's two branches lie within 1 meV of each other. The edge lies 0.136 Å⁻¹ from the zone-boundary point k = (0.5, 0.5, 0), where time reversal makes them meet, and 15 meV higher than the band there. That is more than the splitting, so the edge has been moved by something else, and no linear coefficient describes it.", "Spins at the conduction edge: the band's two branches lie within 1 meV of each other. Near the zone-boundary point k = (0.5, 0, −0.5) they have no splitting that is linear in k, or one with a coefficient under 0.05 eV Å."]}, "run_times": {"this_property": ["r²SCAN single point, 2 runs (58 atoms): 23 s (24 k-points) and 34 s (72 k-points) on 16 vCPUs (Intel Xeon).", "r²SCAN single point with band energies, 3 runs (58 atoms, 24 k-points): from 23 s (bands at 15 k-points) to 37 s (bands at 56 k-points) on 16 vCPUs (Intel Xeon), summing to 84 s.", "r²SCAN+SOC single point with band energies (58 atoms, 24 k-points, with a search for the band edges over many further k-points): 5.1 min on 16 vCPUs (Intel Xeon).", "Together these used 2.0 vCPU-hours."]}}